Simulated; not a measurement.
{"formula": "Ba2Fe2OS2F2", "space_group": "I4/mmm", "property": "electronic permittivity and Born charges", "method": {"name": "HSE06 perturbation theory, with the ions held, on the structure from r²SCAN, in its magnetic order and averaged over that order's domains", "program": "dft", "known_error": "In our tests of HSE06 on 15 magnetic insulators, beside four in which it gave no value or didn't finish, the electronic permittivity was typically 6% from the measured one, and no crystal's mean error was much over 10%, except in two compounds of Eu, whose values were 20 and 51% too high."}, "notes": ["The indices and the reflectance, at normal incidence, hold well below the gap and above the vibrations, and the polarisability is by Clausius and Mossotti's relation. A single permittivity is a mean over directions, and the single index and the reflectance follow from the mean electronic permittivity. The principal indices are listed lowest first, and the birefringence is their spread.", "Tensors have x along a and y in the plane of a and b, and a Born tensor is that of the atom at its site's listed position, with a row for each direction of the field.", "The structure's stability wasn't tested in HSE06.", "The remaining notes are on the crystal's structure and ground state.", "r²SCAN can choose the wrong magnetic order, or give one to a crystal that really has none.", "r²SCAN puts the magnetic metals Cr, Fe and Co too low in energy beside many of their compounds, so this crystal's energy above the hull may be too high."], "caution": "Some of these results are doubtful; see the notes after them.", "structure": {"cell": {"a": 4.106, "c": 19.222}, "sites": [["Ba", "4e", 0, 0, 0.1659], ["Fe", "4c", 0, 0.5, 0], ["O", "2a", 0, 0, 0], ["S", "4e", 0, 0, 0.4147], ["F", "4d", 0, 0.5, 0.25]], "relaxed_in": "r²SCAN", "starting_structure": "a measured one from the Crystallography Open Database"}, "values": {"electronic_permittivity": 4.38, "refractive_index": 2.09, "principal_refractive_indices": [1.953, 2.16, 2.16], "birefringence": 0.207, "reflectance_below_the_gap": 0.125, "electronic_polarisability_Å3_per_formula_unit": 20.5, "electronic_permittivity_tensor": [[4.66, 0, 0], [0, 4.66, 0], [0, 0, 3.81]], "born_charges_e": [{"site": "Ba", "mean": 2.89, "tensor": [[2.64, 0, 0], [0, 2.64, 0], [0, 0, 3.39]]}, {"site": "Fe", "mean": 2.09, "tensor": [[2.65, 0, 0], [0, 2.65, 0], [0, 0, 0.97]]}, {"site": "O", "mean": -2.6, "tensor": [[-3.35, 0, 0], [0, -3.35, 0], [0, 0, -1.11]]}, {"site": "S", "mean": -2.04, "tensor": [[-2.28, 0, 0], [0, -2.28, 0], [0, 0, -1.56]]}, {"site": "F", "mean": -1.63, "tensor": [[-1.33, 0, 0], [0, -1.33, 0], [0, 0, -2.24]]}]}, "ground_state": {"method": "r²SCAN", "program": "dft", "energy_above_hull_meV_per_atom": 39, "magnetic_order": "antiferromagnetic"}, "notes_on_the_results": {"notes": ["Where the gap without exact exchange is narrow or closed, as it is here, HSE06's electronic permittivity can be far off.", "The remaining notes are on the crystal's structure and ground state.", "Without a U, the gap in r²SCAN of a compound with moments on an open d shell can be several times too narrow."]}, "run_times": {"this_property": ["HSE06 single point (36 atoms, 18 k-points, spin-polarised): 2.2 min on 16 vCPUs (AMD EPYC).", "HSE06 DFPT permittivity and Born charges with their ground state (36 atoms, 18 k-points, further k-points of its own for the field's response, spin-polarised): 12 min on 32 vCPUs (AMD EPYC).", "Together these used 7.3 vCPU-hours."]}}